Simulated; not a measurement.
{"material": "amorphous Zr₀.₈Hf₀.₂O₁.₂₂N₀.₅₂ on Ge", "family": "amorphous insulators on silicon, germanium and other cubic channels", "design": {"channel": "Ge", "host": "Zr", "guest": "Hf", "share": 0.2, "nitrogen": 0.3}, "what": "one cell of amorphous Zr₀.₈Hf₀.₂O₁.₂₂N₀.₅₂", "formula": "Hf7Zr28N18O43", "method": "Quenched from the melt with the learned potential PET-MAD, which also gave the vibrations, and relaxed with its cell in r²SCAN (our DFT code). The gap with vibrations is from one snapshot, so its difference from the gap at rest is noisy. A gap is at Γ. It passes over one filled level for every 20 anions, and up to as many empty ones that are spread over fewer than ten atoms. The optical permittivity is from r²SCAN in VASP.", "check_against_measurements": {"summary": "This method failed its check, against internal photoemission from one group on 12 channels and photoemission from seven groups on silicon. Between channels, a change in the insulator's conduction edge over the channel's valence edge was 0.68 eV off (root mean square), where 0.5 was allowed and predicting no change gives 0.70. A change of insulator was 0.69 eV off for electrons, against 0.64, and 0.87 for holes, against 0.92. Without silica, both were about twice as far off as predicting no change. Against internal photoemission, the conduction edges of insulators other than silica lay 0.5 eV too low on silicon, on average, and 0.5 eV too high on germanium. Barriers for holes were 0.7 eV too high on average, and Al₂O₃'s and HfO₂'s on silicon 0.9 to 2.3 eV too high. Nine of the alloy channels weren't compared, SiGe among them. The channel's gap, which the barrier for electrons subtracts, is unchecked, as are the density, the permittivity and the bonds.", "properties": {}}, "caveats": ["By our own rule, a cell is partly crystallised if its cations' strongest Bragg peak is over half a perfect crystal's. Glassy ones have 0.15 to 0.4 of it, and some lie between.", "The hybrid's gaps of these glasses can miss those of real films by about 2 eV either way. Silica's is 9.9 eV against a measured 8.9 (Afanas'ev and Stesmans, 2000)."], "quench_ps": 13.8, "partly_crystallised": false, "density_g_cm3": 5.952, "optical_permittivity_zz": 5.215, "gap_ev": {"r2scan": 3.134, "hse06": 3.902, "dielectric_dependent_pbe0": 4.201, "dielectric_dependent_pbe0_with_vibrations": 4.171}, "cations": {"Hf": {"anions_around": 6.429, "median_bond_angstrom": 2.138}, "Zr": {"anions_around": 5.929, "median_bond_angstrom": 2.128}}, "largest_force_left_ev_angstrom": 0.022, "structure_from_learned_potential": {"lattice_angstrom": [[10.96, 0.0, 0.0], [0.0, 10.96, 0.0], [0.0, 0.0, 10.96]], "sites_fractional": [["O", 0.541, 0.7395, 0.5622], ["N", 0.2784, 0.224, 0.2641], ["Hf", 0.177, 0.6452, 0.4202], ["Zr", 0.7989, 0.9465, 0.6572], ["O", 0.9814, 0.4022, 0.7747], ["Zr", 0.1169, 0.1589, 0.2014], ["O", 0.2176, 0.4298, 0.788], ["O", 0.8739, 0.6465, 0.0185], ["Zr", 0.0634, 0.7587, 0.6899], ["Zr", 0.5392, 0.4442, 0.131], ["O", 0.4345, 0.7079, 0.8377], ["Zr", 0.6351, 0.3756, 0.7332], ["O", 0.1011, 0.162, 0.0176], ["Hf", 0.8574, 0.3539, 0.1819], ["O", 0.9907, 0.3052, 0.5473], ["O", 0.361, 0.6501, 0.4336], ["Zr", 0.896, 0.697, 0.3906], ["O", 0.2008, 0.4259, 0.0243], ["N", 0.0269, 0.597, 0.5322], ["O", 0.3793, 0.8006, 0.0556], ["Zr", 0.5716, 0.6672, 0.7306], ["N", 0.2117, 0.9789, 0.2338], ["Zr", 0.8379, 0.7898, 0.901], ["Zr", 0.5326, 0.9047, 0.0495], ["Zr", 0.3573, 0.3539, 0.6785], ["N", 0.1752, 0.7995, 0.53], ["Hf", 0.9039, 0.231, 0.7124], ["O", 0.8931, 0.1411, 0.8774], ["N", 0.2513, 0.0305, 0.475], ["O", 0.7219, 0.4769, 0.0995], ["O", 0.7494, 0.3012, 0.6101], ["N", 0.2514, 0.3981, 0.5327], ["Hf", 0.0743, 0.5309, 0.1389], ["Zr", 0.2099, 0.8263, 0.1195], ["Zr", 0.5389, 0.6007, 0.3991], ["Zr", 0.856, 0.9747, 0.1757], ["O", 0.6279, 0.9846, 0.5754], ["Zr", 0.6322, 0.145, 0.218], ["N", 0.7078, 0.6937, 0.3681], ["O", 0.8228, 0.1824, 0.1185], ["Zr", 0.3159, 0.8616, 0.848], ["Zr", 0.3049, 0.3787, 0.3484], ["Zr", 0.7406, 0.6592, 0.1646], ["Zr", 0.0845, 0.4411, 0.6166], ["O", 0.6871, 0.023, 0.0615], ["N", 0.182, 0.921, 0.9712], ["O", 0.4691, 0.4836, 0.7378], ["N", 0.9666, 0.4091, 0.0273], ["O", 0.1564, 0.928, 0.7452], ["O", 0.7016, 0.7968, 0.7678], ["N", 0.4655, 0.8918, 0.3766], ["N", 0.0956, 0.7488, 0.2915], ["O", 0.523, 0.1704, 0.3681], ["N", 0.7537, 0.2741, 0.3363], ["Zr", 0.1113, 0.926, 0.3831], ["Hf", 0.6385, 0.8741, 0.4259], ["O", 0.4811, 0.0362, 0.1667], ["N", 0.0904, 0.1743, 0.7583], ["Zr", 0.3664, 0.8396, 0.5249], ["O", 0.3474, 0.1801, 0.7409], ["N", 0.4912, 0.4199, 0.3234], ["N", 0.0077, 0.2988, 0.2778], ["O", 0.5592, 0.6182, 0.2025], ["O", 0.6813, 0.7848, 0.0367], ["O", 0.4328, 0.5008, 0.001], ["O", 0.8851, 0.0945, 0.5819], ["O", 0.5676, 0.2343, 0.8363], ["O", 0.9374, 0.6508, 0.7973], ["O", 0.4785, 0.9758, 0.8943], ["O", 0.6961, 0.5453, 0.8027], ["O", 0.9068, 0.5509, 0.2479], ["O", 0.2054, 0.6969, 0.7914], ["O", 0.1651, 0.6522, 0.0378], ["O", 0.7001, 0.0516, 0.7892], ["O", 0.8596, 0.8361, 0.5122], ["Zr", 0.5212, 0.0752, 0.724], ["Zr", 0.3667, 0.0578, 0.3218], ["O", 0.9225, 0.9248, 0.0106], ["O", 0.7133, 0.9901, 0.3023], ["N", 0.3833, 0.9455, 0.6825], ["Zr", 0.7171, 0.1685, 0.9409], ["O", 0.7772, 0.3319, 0.8513], ["Zr", 0.2251, 0.0717, 0.6556], ["Zr", 0.2866, 0.5621, 0.9159], ["Zr", 0.6116, 0.3176, 0.4535], ["Hf", 0.9126, 0.2033, 0.4108], ["N", 0.9776, 0.0497, 0.3104], ["O", 0.8635, 0.8014, 0.2298], ["N", 0.937, 0.8901, 0.7712], ["O", 0.5967, 0.2683, 0.0859], ["Hf", 0.0437, 0.0174, 0.8814], ["O", 0.1965, 0.5089, 0.2764], ["O", 0.5141, 0.2613, 0.6076], ["Zr", 0.0976, 0.3152, 0.9149], ["Zr", 0.8637, 0.5033, 0.8936], ["O", 0.6068, 0.4901, 0.5355]]}, "structure_after_r2scan": {"lattice_angstrom": [[10.999, 0.396, 0.349], [0.396, 11.027, -0.064], [0.349, -0.064, 10.937]], "sites_fractional": [["O", 0.5375, 0.746, 0.5532], ["N", 0.2463, 0.2241, 0.2925], ["Hf", 0.1836, 0.6433, 0.4222], ["Zr", 0.8367, 0.9482, 0.6381], ["O", 0.9907, 0.3754, 0.7645], ["Zr", 0.1158, 0.1533, 0.1937], ["O", 0.2272, 0.4121, 0.8159], ["O", 0.8501, 0.6679, 0.964], ["Zr", 0.0945, 0.745, 0.7342], ["Zr", 0.5531, 0.4645, 0.1332], ["O", 0.4843, 0.7405, 0.8313], ["Zr", 0.645, 0.359, 0.7358], ["O", 0.1126, 0.1451, 0.0095], ["Hf", 0.8353, 0.3359, 0.1411], ["O", 0.0014, 0.3076, 0.5344], ["O", 0.367, 0.6762, 0.4055], ["Zr", 0.9097, 0.7023, 0.3707], ["O", 0.1997, 0.3834, 0.0472], ["N", 0.0123, 0.5809, 0.4778], ["O", 0.3779, 0.8206, 0.0597], ["Zr", 0.5924, 0.6572, 0.7085], ["N", 0.2016, 0.9803, 0.2522], ["Zr", 0.7871, 0.8243, 0.89], ["Zr", 0.5207, 0.9386, 0.0454], ["Zr", 0.3622, 0.3688, 0.6829], ["N", 0.1827, 0.7616, 0.57], ["Hf", 0.9196, 0.2235, 0.6917], ["O", 0.8218, 0.0908, 0.7705], ["N", 0.2277, 0.0058, 0.4989], ["O", 0.734, 0.4921, 0.0811], ["O", 0.7626, 0.2967, 0.5886], ["N", 0.2559, 0.4271, 0.5422], ["Hf", 0.0729, 0.4754, 0.1693], ["Zr", 0.2033, 0.8141, 0.1452], ["Zr", 0.5478, 0.6225, 0.3897], ["Zr", 0.8431, 0.9917, 0.1781], ["O", 0.6513, 0.9867, 0.6046], ["Zr", 0.5988, 0.1599, 0.2348], ["N", 0.7117, 0.7207, 0.3579], ["O", 0.8609, 0.1763, 0.0612], ["Zr", 0.3251, 0.8489, 0.8716], ["Zr", 0.3224, 0.3653, 0.363], ["Zr", 0.7508, 0.6766, 0.1518], ["Zr", 0.0662, 0.4593, 0.6029], ["O", 0.6723, 0.0477, 0.0932], ["N", 0.1373, 0.8856, 0.0016], ["O", 0.4806, 0.4828, 0.7464], ["N", 0.9679, 0.4123, 0.0124], ["O", 0.172, 0.9198, 0.7771], ["O", 0.7279, 0.7755, 0.7248], ["N", 0.4671, 0.9161, 0.3937], ["N", 0.0936, 0.768, 0.3193], ["O", 0.4784, 0.2074, 0.3826], ["N", 0.744, 0.2699, 0.3178], ["Zr", 0.076, 0.9431, 0.406], ["Hf", 0.6373, 0.8894, 0.4386], ["O", 0.4564, 0.0615, 0.1768], ["N", 0.073, 0.1499, 0.7762], ["Zr", 0.3591, 0.8376, 0.53], ["O", 0.3523, 0.1838, 0.7196], ["N", 0.5028, 0.4366, 0.3195], ["N", 0.9894, 0.3165, 0.252], ["O", 0.5731, 0.6335, 0.1989], ["O", 0.6639, 0.808, 0.0497], ["O", 0.4321, 0.499, 0.0155], ["O", 0.9355, 0.0836, 0.5488], ["O", 0.581, 0.2132, 0.8344], ["O", 0.0038, 0.5911, 0.7513], ["O", 0.4139, 0.0074, 0.914], ["O", 0.7146, 0.5252, 0.7787], ["O", 0.9123, 0.5786, 0.2209], ["O", 0.2406, 0.6824, 0.8389], ["O", 0.1682, 0.6233, 0.0872], ["O", 0.6411, 0.977, 0.8768], ["O", 0.8908, 0.8623, 0.4769], ["Zr", 0.5122, 0.0517, 0.75], ["Zr", 0.3399, 0.0588, 0.3407], ["O", 0.8691, 0.9627, 0.9852], ["O", 0.7012, 0.0137, 0.3174], ["N", 0.3868, 0.9367, 0.6899], ["Zr", 0.7274, 0.1431, 0.9339], ["O", 0.7898, 0.3104, 0.848], ["Zr", 0.2284, 0.0656, 0.6757], ["Zr", 0.2728, 0.5348, 0.9536], ["Zr", 0.6127, 0.3408, 0.4526], ["Hf", 0.9061, 0.2261, 0.3996], ["N", 0.9676, 0.0687, 0.2951], ["O", 0.8689, 0.8183, 0.1999], ["N", 0.9435, 0.8699, 0.7715], ["O", 0.6324, 0.2844, 0.0975], ["Hf", 0.0351, 0.9988, 0.8979], ["O", 0.2111, 0.4937, 0.2916], ["O", 0.5266, 0.2875, 0.6084], ["Zr", 0.102, 0.3018, 0.9097], ["Zr", 0.8741, 0.5017, 0.8746], ["O", 0.6185, 0.5111, 0.5246]]}, "run_times": ["r²SCAN and HSE06 on the channel's crystal in our DFT code (8 atoms): 44 s on 16 vCPUs (Intel Xeon).", "melt, quench and vibrations of the glass with PET-MAD, 6 runs (96 atoms): 1,234 to 2,062 s each on 4 vCPUs (AMD EPYC, Intel Xeon).", "r²SCAN relaxation of the glass in our DFT code, 6 runs (96 atoms): 210 to 703 s each on 16 vCPUs (AMD EPYC, Intel Xeon).", "levels of the glass in our DFT code, once with HSE06 and twice with dielectric-dependent PBE0, 6 runs (96 atoms): 245 to 537 s each on 16 vCPUs (AMD EPYC, Intel Xeon).", "melt and quench of the insulator on the channel with PET-MAD, 10 runs (228 atoms): 616 to 1,154 s each on 16 vCPUs (AMD EPYC, Intel Xeon).", "r²SCAN relaxation of the stack in our DFT code, 10 runs (228 atoms): 273 to 1,086 s each on 16 vCPUs (AMD EPYC, Intel Xeon)."]}